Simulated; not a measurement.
{"formula": "Nb3O7Cl", "space_group": "Pnma", "property": "relaxed structure and formation energy", "method": {"name": "r²SCAN", "program": "dft", "known_error": "On oxides and halides in our tests, it missed measured formation enthalpies by 0.07 eV per atom and volumes by 1% on average. Its competing phases and elements may have used any of our builds. Put on one zero, their energies agreed within 0.13 meV per atom in nine of ten, but about one magnetic run in fifty ended in another state."}, "notes": ["A learned potential took the relaxation's first steps, and DFT finished it. No distortion of lower symmetry was looked for, except any that an order of spins or orbitals brings, so the crystal may be unstable against one.", "The hull is built from a list of measured and predicted phases of these elements, in the same method. Most of those were relaxed by a learned potential and then loosely by DFT, which in a few left the potential's cell as it was.", "In our tests the cohesive energies of 22 transition metals missed by 0.4 eV per atom on average, and a compound carries its elements' errors in proportion.", "A label such as Nb1 counts that element's sites, in the structure's order.", "The formation energy is relative to bcc Nb, O₂ molecules and Cl₂ molecules.", "Our list of phases has no other structure of this formula, so none was compared.", "The gap in r²SCAN is typically 20 to 30% too narrow, by our tests."], "values": {"formation_energy_eV_per_atom": -2.758, "energy_above_hull_meV_per_atom": 0, "cohesive_energy_eV_per_atom": 6.44, "band_gap_eV": 2.52, "gap_is_direct": true, "least_direct_gap_eV": 2.52, "density_g_per_cm3": 4.31, "volume_Å3_per_atom": 14.93, "magnetic_order": "none", "dimensions_of_bonding": 3, "is_polar": false, "nearest_neighbours_Å": {"Nb–O": 1.8, "Nb–Cl": 2.63}, "neighbours": {"Nb1": "6 O at 1.80 to 2.06 Å [NbO₆ octahedron, uneven bonds, angles 83 to 97°]", "Nb2": "5 O at 1.80 to 2.24 Å and 1 Cl at 2.63 Å [NbO₅Cl octahedron, uneven bonds, angles 74 to 106°]", "O1 and O2": "2 Nb (1 at 1.80 and 1 at 2.05 to 2.06 Å) (170 to 174° apart)", "O3": "2 Nb at 1.84 and 1.96 Å (163° apart)", "O4": "3 Nb (1 at 2.00, 1 at 2.01 and 1 at 2.24 Å)", "Cl": "2 Nb at 2.63 Å (126° apart)"}, "shortest_distances_of_other_pairs_Å": {"Nb–Nb": 3.39}, "lowest_mixture_of_other_formulas": [{"formula": "Nb2O5", "space_group": "C2/c", "share_of_atoms": 0.849, "formation_energy_eV_per_atom": -2.889, "structure_is_from": "the Materials Project"}, {"formula": "NbOCl3", "space_group": "P-42_1m", "share_of_atoms": 0.151, "formation_energy_eV_per_atom": -1.93, "structure_is_from": "the Materials Project"}], "energy_above_that_mixture_meV_per_atom": -14}, "measured": ["Measured at an unlisted temperature: a = 15.502 Å, b = 10.910 Å and c = 3.848 Å (Kim et al., Acta Crystallographica C, 1999; COD 2009166). The relaxed volume is 1.0% larger. In the measured cell, the relaxed fractional coordinates put every atom within 0.03 Å of its measured place.", "Measured: volume 14.79 Å³/atom (293 K, diffraction)."], "structure": {"cell": {"a": 15.595, "b": 10.953, "c": 3.847}, "sites": [["Nb", "4c", 0.0307, 0.25, 0.0474], ["Nb", "8d", 0.164, 0.5361, 0.0011], ["O", "4c", 0.0242, 0.25, 0.5137], ["O", "8d", 0.0668, 0.6253, 0.9943], ["O", "8d", 0.1139, 0.1163, 0.0056], ["O", "8d", 0.2001, 0.5298, 0.5021], ["Cl", "4c", 0.2587, 0.25, 0.5066]], "relaxed_in": "r²SCAN", "before_relaxation": {"source": "a measured one from the Crystallography Open Database", "space_group": "Pnma", "cell": {"a": 15.502, "b": 10.91, "c": 3.848}, "sites": [["Nb", "4c", 0.0308, 0.25, 0.0507], ["Nb", "8d", 0.1644, 0.5361, 0.001], ["O", "4c", 0.0258, 0.25, 0.5183], ["O", "8d", 0.067, 0.6253, 0.9944], ["O", "8d", 0.1147, 0.1163, 0.0055], ["O", "8d", 0.2, 0.5308, 0.5021], ["Cl", "4c", 0.2577, 0.25, 0.5069]]}}, "notes_on_the_results": {"notes": ["Through its 6 O, Nb1 shares corners with 6 Nb (Nb–O–Nb 163 to 174°). Through its 5 O and 1 Cl, Nb2 shares edges with 2 Nb, and corners with 5 Nb (Nb–O/Cl–Nb 126 to 170°).", "The relaxed crystal is itself among the listed phases, one from the Materials Project, and the Materials Project or the COD lists a sample in its space group.", "No moments survive from a start with parallel spins.", "The band gap is direct, at Γ."]}, "run_times": {"relaxation_and_ground_state": ["The learned potential PET-MAD, first guess at the structure, which DFT may not use (44 atoms): 18 s on 4 vCPUs (AMD EPYC).", "r²SCAN single point, 2 runs (44 atoms): 16 s (20 k-points, spin-polarised) and 17 s (60 k-points) on 16 vCPUs (AMD EPYC).", "r²SCAN relaxation (44 atoms, 20 k-points, 7 steps): 14 s on 16 vCPUs (AMD EPYC).", "r²SCAN single point with band energies, 2 runs (44 atoms, 20 k-points): 10 s (bands at 4 k-points) and 26 s (bands at 45 k-points) on 16 vCPUs (AMD EPYC).", "Together these used 23 vCPU-minutes."]}}